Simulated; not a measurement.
{"formula": "C14H8N6Ni2", "space_group": "C2/c", "property": "magnetic ground state among collinear orders", "method": {"name": "r²SCAN+rVV10", "program": "dft", "known_error": "On insulators without a U in our tests, it told rightly whether a magnet has a net moment or is an antiferromagnet in 124 of 135, missed measured ordered moments by 0.4 μB on average, and gave an order to 9 of 22 that really have none. Its competing phases and elements may have used any of our builds. Put on one zero, their energies agreed within 0.13 meV per atom in nine of ten, but about one magnetic run in fifty ended in another state."}, "notes": ["The moments are spins alone, and a site's is that within a sphere whose radius is about 0.4 of its atom's shortest bond.", "A label such as Ni2 counts that element's sites, in the structure's order.", "Without a U, the gap in r²SCAN+rVV10 of a compound with moments on an open d shell can be several times too narrow."], "caution": "Some of these results are doubtful; see the notes after them.", "values": {"magnetic_order": "ferromagnetic", "kind_of_order_is_decided_in_this_method": false, "net_moment_μB_per_formula_unit": 1.0, "magnetisation_T": 0.074, "site_moments_μB": {"Ni2": 1.64, "N1": 0.05}, "list_of_orders": [{"order": "spins opposed in all of the Ni2–Ni2 pairs at 6.46 Å, all at 7.30 Å and half at 7.70 Å", "energy_meV_per_magnetic_atom": -0.1}, {"order": "spins opposed in none of the Ni2–Ni2 pairs at 6.46 Å, none at 7.30 Å and all at 7.70 Å", "energy_meV_per_magnetic_atom": 0.0}, {"order": "parallel spins", "energy_meV_per_magnetic_atom": 0}, {"order": "spins opposed in none of the Ni2–Ni2 pairs at 6.46 Å, half at 7.30 Å and half at 7.70 Å", "energy_meV_per_magnetic_atom": 0.0}]}, "structure": {"cell": {"a": 6.464, "b": 16.583, "c": 11.714, "beta": 91.54}, "sites": [["Ni", "4a", 0, 0, 0], ["Ni", "4e", 0, 0.3689, 0.25], ["C", "8f", 0.0458, 0.2919, 0.9006], ["C", "8f", 0.0949, 0.1977, 0.217], ["C", "8f", 0.1235, 0.3676, 0.8758], ["C", "8f", 0.1545, 0.2245, 0.8658], ["C", "8f", 0.1807, 0.0737, 0.5643], ["C", "8f", 0.1951, 0.1272, 0.1844], ["C", "8f", 0.1951, 0.0281, 0.8963], ["N", "8f", 0.169, 0.2711, 0.1902], ["N", "8f", 0.1818, 0.4494, 0.1668], ["N", "8f", 0.2044, 0.3829, 0.3887], ["H", "8f", 0.0435, 0.4218, 0.9011], ["H", "8f", 0.0959, 0.2845, 0.5535], ["H", "8f", 0.0987, 0.1647, 0.8834], ["H", "8f", 0.1357, 0.0688, 0.208]], "relaxed_in": "r²SCAN+rVV10", "starting_structure": "a measured one from the Crystallography Open Database"}, "ground_state": {"method": "r²SCAN+rVV10", "program": "dft", "energy_above_hull_meV_per_atom": 227}, "notes_on_the_results": {"notes": ["The formula unit of a net moment is C7H4N3Ni.", "By their coarse meshes of k-points, the list's energies can be several meV off.", "The lowest orders that were compared lie within 1 meV per magnetic atom of each other, so in this method the crystal would order only below about 10 K, if at all, unless other pairs of spins couple more strongly.", "The magnetic order is undecided, since the lowest states are too close to rank with confidence. One of them has opposed spins and no net moment, and the values are for another.", "This is the lowest state found from ten collinear starts. The list's distances and energies, per magnetic atom, are from rougher runs with fewer k-points, on the structure relaxed from parallel spins. The differences below zero are too small for those runs to tell, and the lowest had no final run. The list leaves out further states, from +0.1 up. The atoms that count as magnetic here are half of the Ni."]}}